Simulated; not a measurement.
{"formula": "CaZnSi", "space_group": "P6_3/mmc", "property": "Seebeck coefficient against doping and temperature", "of": {"carriers": "holes"}, "method": {"name": "Boltzmann equation at a constant relaxation time, on r²SCAN's bands with spin–orbit coupling", "program": "The DFT code and BoltzTraP2 26.3.1", "known_error": "In our tests on six undoped semimetals at 300 K, it had the wrong sign in four, and missed the measured coefficients by 9 to 177 μV/K. In later tests with the DFT code on ScAs and WSi₂, whose bands overlap by over 1 eV, it had the right signs, and missed their small coefficients by up to 7 μV/K. Our only test on a doped crystal whose bands overlap by over 0.1 eV in r²SCAN was Cu₃SbSe₄, which is really a semiconductor, and there it missed measured coefficients by up to 340 μV/K. Our checks add no k-points between the lines that a note describes, so a value can occasionally be off by several times what they show, above all where many bands cross near an edge, as in a supercell."}, "notes": ["Each mass is that of one parabolic band with as many holes and the same conductivity or Seebeck coefficient. Those are of the holes alone, and count the undoped crystal's own among them.", "The values without an axis are for grains of all orientations side by side.", "While one sign of carrier conducts, the coefficient depends on how the relaxation time changes with energy, and not on its length. The second set of values has scattering in proportion to the density of states, which in doped crystals missed measurements by more, nearly always falling short, and sometimes had the wrong sign. Among undoped semimetals it had the measured sign in CoSi, NbP, NbAs, TaAs and ScAs, but on r²SCAN's bands not in Fe₂VAl.", "Doping only moves the Fermi level in the static crystal's bands, which is crude at 10²¹ per cm³. Phonon drag and polarons are left out, and whether the crystal can be so doped or so heated isn't calculated."], "caution": "Some of these results are doubtful; see the notes after them.", "values": {"net_doping_per_cm3": [1e+18, 1e+19, 1e+20, 1e+21], "seebeck_coefficient_microvolt_per_K": {"300 K": [-19, -19, -14, 14], "600 K": [-25, -24, -16, 28], "900 K": [-24, -24, -15, 39]}, "seebeck_coefficient_with_scattering_by_density_of_states_microvolt_per_K": {"300 K": [78, 78, 85, -4], "600 K": [88, 88, 82, -5], "900 K": [72, 72, 66, 0]}, "seebeck_coefficient_by_axis_microvolt_per_K": {"a": {"300 K": [-2, -1, 3, 14], "600 K": [2, 3, 9, 29], "900 K": [6, 7, 13, 42]}, "c": {"300 K": [-88, -89, -90, null], "600 K": [-135, -135, -133, 11], "900 K": [-156, -156, -153, -10]}}, "conductivity_over_relaxation_time_1e18_per_ohm_m_s": {"300 K": [48, 48, 46, 82], "600 K": [53, 53, 52, 81], "900 K": [60, 60, 60, 81]}, "conductivity_over_relaxation_time_by_axis_1e18_per_ohm_m_s": {"a": {"300 K": [57, 57, 57, 120], "600 K": [64, 64, 64, 110], "900 K": [74, 74, 75, 110]}, "c": {"300 K": [30, 29, 24, null], "600 K": [31, 31, 27, 14], "900 K": [34, 34, 31, 15]}}, "undoped_seebeck_coefficient_microvolt_per_K": {"300 K": -20, "600 K": -25, "900 K": -24}, "undoped_seebeck_coefficient_with_scattering_by_density_of_states_microvolt_per_K": {"300 K": 77, "600 K": 88, "900 K": 72}, "undoped_seebeck_coefficient_by_axis_microvolt_per_K": {"a": {"300 K": -2, "600 K": 2, "900 K": 6}, "c": {"300 K": -88, "600 K": -135, "900 K": -156}}, "undoped_conductivity_over_relaxation_time_1e18_per_ohm_m_s": {"300 K": 48, "600 K": 53, "900 K": 60}, "undoped_conductivity_over_relaxation_time_by_axis_1e18_per_ohm_m_s": {"a": {"300 K": 57, "600 K": 64, "900 K": 74}, "c": {"300 K": 30, "600 K": 31, "900 K": 34}}, "undoped_carriers_of_each_sign_per_cm3": {"300 K": 2.9e+20, "600 K": 3.4e+20, "900 K": 4.2e+20}, "fermi_level_below_the_valence_band_top_eV": {"300 K": [0.44, 0.44, 0.46, 0.78], "600 K": [0.47, 0.47, 0.49, 0.77], "900 K": [0.5, 0.51, 0.52, 0.76]}, "conductivity_mass_in_electron_masses": {"300 K": [0.24, 0.24, 0.24, 0.34], "600 K": [0.25, 0.25, 0.26, 0.35], "900 K": [0.27, 0.27, 0.28, 0.36]}, "seebeck_mass_in_electron_masses": {"300 K": [0.39, 0.39, 0.39, 0.47], "600 K": [0.4, 0.4, 0.4, 0.48], "900 K": [0.42, 0.42, 0.42, 0.5]}, "highest_power_factor_over_relaxation_time_1e10_W_per_m_K2_s": {"300 K": 1.8, "600 K": 6.4, "900 K": 12}, "doping_at_that_power_factor_per_cm3": {"300 K": 6e+20, "600 K": 1e+21, "900 K": 1e+21}, "seebeck_coefficient_at_that_power_factor_microvolt_per_K": {"300 K": 18, "600 K": 28, "900 K": 39}, "overlap_of_these_bands_eV": 0.5}, "structure": {"cell": {"a": 4.195, "c": 8.285}, "sites": [["Ca", "2a", 0, 0, 0], ["Zn", "2c", "1/3", "2/3", 0.25], ["Si", "2d", "1/3", "2/3", 0.75]], "relaxed_in": "r²SCAN", "starting_structure": "a calculated one from the Materials Project"}, "ground_state": {"method": "r²SCAN", "program": "dft", "energy_above_hull_meV_per_atom": 0, "magnetic_order": "none"}, "notes_on_the_results": {"notes": ["The undoped crystal's own electrons and holes change the coefficient by 10 μV/K or more up to 10²⁰ per cm³ at 300 K, up to 10²⁰ at 600 K and up to 10²⁰ at 900 K, and the second set's often at heavier doping and lower temperature too. Those values, of which some even have their sign reversed, hang on the overlap, and on giving electrons and holes the same relaxation time. r²SCAN can close a real gap. HSE06 gives these bands no gap.", "The bands have an overlap of 0.50 eV, against an overlap of 0.48 eV without spin–orbit coupling. A narrow gap or an overlap can change much with the method, and these results with it.", "Within 0.3 eV of their top, the valence bands have maxima at Γ (one valley) and at Γ (one valley, 0.04 eV lower).", "The sums count the calculated bands' states within 1.2 eV of the band edges, with BoltzTraP2's limit on the Fermi function's argument (fd._FD_XMAX) set to 60. For the second set, our script finds the mean squared velocity at each energy in bins of 0.005 meV, on up to eight randomly shifted k-meshes.", "BoltzTraP2 interpolated the bands from 3,512 k-points that symmetry leaves distinct, and misses further points near the edges by about 1 meV. The crystal's lattice planes lie up to 8.3 Å apart, so each k-point near a band edge was put on a line of 20 across the zone, at right angles to those planes. As a check, the sums were repeated with lines of half as many, and with a Fourier series that is smoother from one line to the next, and on a coarser mesh of the interpolated bands, each time with other random shifts. That changes the given tables of Seebeck coefficients and conductivities by 4% or less, with a coefficient's size taken as at least 86 μV/K and at most 500. Any that it changes by over 5%, or doesn't give, is null, as is an axis's coefficient wherever its conductivity is. So is any mass or power factor that rests on one, or itself changes by over 10%, or whose best doping isn't settled.", "If the real crystal has a gap, even HSE06 may leave it too narrow or closed, since the structure was relaxed without one, which can move the bonds that set it.", "The undoped values hang on the overlap, and the coefficient above all on the assumption that electrons and holes have the same relaxation time. At 300, 600 and 900 K the two sets disagree even in its sign, so the bands alone don't settle it.", "The highest power factor is sought among the dopings of 10¹⁷ to 10²¹ per cm³ that give the coefficient the carriers' own sign, and leave the Fermi level within 0.5 eV of the overlap. At 600 and 900 K it is still rising at one of those limits. At 300, 600 and 900 K its coefficient is under 100 μV/K in size, so the carriers' own conduction of heat would leave a poor thermoelectric.", "The remaining notes are on the crystal's structure and ground state.", "Learned potentials relaxed some other structures of this formula and put them higher, and DFT didn't calculate them, so one may still be lower."]}, "run_times": {"this_property": ["r²SCAN+SOC single point with band energies, 4 runs (6 atoms, 500 k-points): from 9 s (bands at 36 k-points) to 22 s (bands at 242 k-points) on 16 vCPUs (AMD EPYC), summing to 72 s.", "r²SCAN+SOC single point with band energies, 12 runs (6 atoms, 500 k-points): from 40 s to 2.6 min (both of those: bands at 238 k-points) on 4 vCPUs (Intel Xeon), summing to 20 min.", "BoltzTraP2, band interpolation and Boltzmann transport, 3 runs (6 atoms, 9 bands): from 4.4 min (2,912 irreducible k-points) to 5.9 min (3,512 irreducible k-points) on 16 vCPUs (AMD EPYC), summing to 16 min.", "BoltzTraP2, band interpolation and Boltzmann transport (6 atoms, 9 bands, 3,512 irreducible k-points): 3.3 min on 4 vCPUs (AMD EPYC).", "BoltzTraP2, band interpolation and search for valleys (6 atoms, 9 bands, 671 irreducible k-points): 37 s on 4 vCPUs (AMD EPYC).", "Together these used 6.1 vCPU-hours."]}}